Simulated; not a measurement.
{"formula": "CuPO4", "space_group": "Pnma", "property": "electric field gradients and quadrupole couplings", "method": {"name": "r²SCAN", "program": "dft", "known_error": "In our tests on 74 crystals, 83 quadrupole couplings of various elements lay typically 10% from the measured ones, and within 25% four times in five, though small ones can be far off."}, "notes": ["The gradients are for atoms at rest. Vzz is the tensor's principal value of largest size. A coupling is the size of eQVzz/h, for the isotope's tabulated quadrupole moment Q (Stone, IAEA, INDC(NDS)-0833, 2021). A site's number counts its element's sites in the structure's order."], "caution": "Some of these results are doubtful; see the notes after them.", "values": {"sites": {"Cu": {"Vzz_1e21_V_per_m2": -17.6, "asymmetry": 0.11, "Vzz_axis": "at 83° to its shortest bond (to O)", "isotope": "63Cu", "quadrupole_coupling_size_MHz": 93.9, "highest_NQR_line_MHz": 47.0}, "P": {"Vzz_1e21_V_per_m2": -0.23, "asymmetry": 0.65}, "O1": {"Vzz_1e21_V_per_m2": 12.1, "asymmetry": 0.88, "isotope": "17O", "quadrupole_coupling_size_MHz": 7.48, "highest_NQR_line_MHz": 2.02}, "O2": {"Vzz_1e21_V_per_m2": -11.6, "asymmetry": 0.86, "isotope": "17O", "quadrupole_coupling_size_MHz": 7.19, "highest_NQR_line_MHz": 1.95}, "O3": {"Vzz_1e21_V_per_m2": 11.8, "asymmetry": 0.72, "isotope": "17O", "quadrupole_coupling_size_MHz": 7.33, "highest_NQR_line_MHz": 2.03}}}, "structure": {"cell": {"a": 9.815, "b": 5.933, "c": 5.326}, "sites": [["Cu", "4c", 0.1864, 0.25, 0.1256], ["P", "4c", 0.3853, 0.25, 0.5416], ["O", "4c", 0.0406, 0.25, 0.9194], ["O", "4c", 0.3591, 0.25, 0.258], ["O", "8d", 0.1811, 0.5527, 0.1849]], "relaxed_in": "r²SCAN", "starting_structure": "a calculated one from the Materials Project"}, "ground_state": {"method": "r²SCAN", "program": "dft", "energy_above_hull_meV_per_atom": 96, "magnetic_order": "none"}, "notes_on_the_results": {"notes": ["Among the atoms of Cu, Vzz lies along 2 different directions.", "By Löwdin's projections, Cu's d orbitals hold 9.10 electrons, and dxy + dx²−y² − (dxz + dyz)/2 − dz² is −0.77, with z along the axis of Vzz. These counts move charge from anions to cations, so they compare only between sites with like neighbours, and to about 0.03 electron. A positive imbalance makes Vzz more positive, but uneven p orbitals, which aren't counted, often outweigh it.", "Where the asymmetry is near 1, Vzz's sign and axis say little.", "The remaining notes are on the crystal's structure and ground state.", "Another structure of this formula, one built by analogy with a form of AuPO₄, in space group C2/c, lies 22 meV per atom below the crystal.", "In r²SCAN, a gap as narrow as this crystal's is often half the real one, or less."]}, "run_times": {"this_property": ["r²SCAN single point with electric field gradients (24 atoms, 120 k-points): 23 s on 4 vCPUs (AMD EPYC).", "r²SCAN single point (24 atoms, 120 k-points): 34 s on 4 vCPUs (AMD EPYC).", "Together these used 3.8 vCPU-minutes."]}}